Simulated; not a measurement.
{"formula": "ZrAu6Ga", "space_group": "C2/m", "property": "plasma frequency and Fermi velocity", "method": {"name": "r²SCAN", "program": "The DFT code and BoltzTraP2 26.3.1", "known_error": "In our tests on 28 metals, its plasma frequencies missed the measured ones by 13% in the median and were mostly too high, most of all in the magnets Fe and FeSn, at 1.7 and 2.6 times the measured."}, "notes": ["BoltzTraP2 interpolated the bands from 404 irreducible k-points. The sums over the Fermi surface are at 300 K, without spin–orbit coupling. The plasma frequency is Drude's, unscreened. All electrons are taken to have one mean free path λ, which isn't calculated. Correlations that make electrons heavier are left out."], "structure": {"cell": {"a": 9.18, "b": 4.269, "c": 7.925, "beta": 114.11}, "sites": [["Zr", "2a", 0, 0, 0], ["Au", "4i", 0.2307, 0, 0.3727], ["Au", "4i", 0.2575, 0, 0.8741], ["Au", "4i", 0.4915, 0, 0.2597], ["Ga", "2c", 0, 0, 0.5]], "relaxed_in": "r²SCAN", "starting_structure": "a calculated one from the Alexandria database"}, "values": {"plasma_frequency_eV": 3.55, "rms_fermi_velocity_1e5_m_per_s": 6.04, "resistivity_times_mean_free_path_1e-16_ohm_m2": 25.3, "lowest_plasma_frequency_eV": 2.65, "highest_plasma_frequency_eV": 4.2, "resistivity_times_mean_free_path_along_best_axis_1e-16_ohm_m2": 18.3, "resistivity_times_mean_free_path_along_worst_axis_1e-16_ohm_m2": 41.8}, "ground_state": {"method": "r²SCAN", "program": "dft", "energy_above_hull_meV_per_atom": 64, "magnetic_order": "none"}, "notes_on_the_results": {"notes": ["The plasma frequency is 4.20 eV along b, 3.63 along [10−1] and 2.65 at 10° from [101], with a root mean square of 3.55. On their own k-mesh, these sums have 0.23 states per eV and atom at the Fermi level.", "The resistivity times λ is 18.3 × 10⁻¹⁶ Ω m² along b, 24.9 at 2° from [10−1] and 41.8 at 11° from [101], with a harmonic mean of 25.3."]}, "run_times": {"this_property": ["r²SCAN single point with band energies, 3 runs (8 atoms, 375 k-points): from 14 s (bands at 148 k-points) to 20 s (bands at 320 k-points) on 16 vCPUs, summing to 51 s.", "BoltzTraP2, band interpolation and Boltzmann transport, 2 runs (8 atoms, 4 bands): 5 s (148 irreducible k-points) and 5 s (404 irreducible k-points) on 4 vCPUs (AMD EPYC).", "Together these used 14 vCPU-minutes."]}}